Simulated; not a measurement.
{"formula": "CaV3Sb4", "space_group": "Fmmm", "property": "surface energy and work function", "of": {"face": "(1 1 1)", "terminations": ["VSb, with Sb at 0.38 Å beneath it as cut", "Sb, with V at 0.22 Å and Sb at 0.54 Å beneath it as cut"]}, "method": {"name": "r²SCAN on a slab", "program": "dft", "known_error": "In our r²SCAN tests on four faces of Fe and Ni, work functions were 0.25 to 1.0 eV too low, and Fe's mean surface energy matched measurement; other magnets' are untested."}, "notes": ["The slab was started in the crystal's magnetic order, and no other was tried at the face.", "The surface stress is rough: in our test on one face of a metal, it went from 0.8 to 1.9 N/m with the mesh and the thickness.", "The moments are sizes, for each element's outermost atoms, however deep those lie. Each is within a sphere whose radius is about 0.4 of its atom's shortest bond, so a change in that bond at the face changes the value by that alone.", "The cut breaks 11.2 V–Sb (2.73 to 2.98 Å), 8.4 Ca–Sb (3.25 to 3.48 Å), 5.6 V–V (2.80 to 2.99 Å), 1.4 Ca–Ca (3.87 Å) and 1.4 Sb–Sb (3.11 Å) bonds per nm², for the two new faces together.", "The slab's two sides differ, so its energy and stress are their means, and any pair of numbers is in the order of the terminations.", "The slab is bare and stoichiometric. A learned potential (PET-OMat) chose its cut and starting positions, from which r²SCAN relaxed it, with its middle held. A reconstruction may have been missed, and no other thickness was tried.", "The values leave out spin–orbit coupling.", "The remaining notes are on the crystal's structure and ground state.", "r²SCAN can give a metal moments that are too large, or that the real one lacks, and can choose the wrong order.", "r²SCAN's large moments on V made several metals' volumes over 5% too large in our tests."], "caution": "The crystal's structure or ground state is in some doubt; see the notes after the results.", "structure": {"cell": {"a": 5.673, "b": 10.084, "c": 24.122}, "sites": [["Ca", "8i", 0, 0, 0.1954], ["V", "8i", 0, 0, 0.4127], ["V", "16j", 0.25, 0.25, 0.0928], ["Sb", "8h", 0, 0.328, 0], ["Sb", "8i", 0, 0, 0.0645], ["Sb", "16m", 0, 0.156, 0.3179]], "relaxed_in": "r²SCAN", "starting_structure": "a calculated one from the Open Quantum Materials Database", "slab": {"atoms": 96, "thickness_A": 14.5, "surface_cell": {"a": 11.57, "b": 12.39, "gamma": 83.6}}}, "values": {"mean_surface_energy_J_per_m2": 0.86, "work_function_eV": [4.01, 4.13], "mean_tensile_surface_stress_averaged_over_directions_N_per_m": 0.4, "outer_atoms_move_out_from_slab_middle_A": [{"Sb": -0.06, "V": -0.25}, {"Sb": -0.1}], "moment_within_spheres_of_topmost_atoms_μB": [{"V": 2.09}, {"V": 1.89}], "their_moment_within_spheres_in_the_crystal_μB": [{"V": 1.71}, {"V": 1.71}]}, "ground_state": {"method": "r²SCAN", "program": "dft", "energy_above_hull_meV_per_atom": 56, "magnetic_order": "antiferromagnetic"}, "notes_on_the_results": {"notes": ["Another cut of this face gives 0.81 J/m², as the mean of its two sides.", "The remaining notes are on the crystal's structure and ground state.", "In its magnetic order, a distortion shifts atoms by up to 0.09 Å, which is averaged out in the structure that is given."]}, "run_times": {"this_property": ["The learned potential PET-OMat, first guess at the structure, which DFT may not use (32 atoms): 9 s on 4 vCPUs (AMD EPYC).", "The learned potential PET-OMat, screening and relaxations of candidate slabs, 3 runs (at most 96 atoms): from 64 s (1 face) to 2.0 min (8 faces) on 16 vCPUs (AMD EPYC), summing to 4.6 min.", "r²SCAN relaxation in a fixed cell (32 atoms, 28 k-points, spin-polarised, cell with vacuum, 4 steps): 60 s on 16 vCPUs (Intel Xeon).", "r²SCAN relaxation in a fixed cell, 4 runs (96 atoms, spin-polarised, cell with vacuum): from 5.8 min (14 k-points, 7 steps) to 10 min (14 k-points, 9 steps) on 32 vCPUs (AMD EPYC), summing to 30 min.", "r²SCAN single point, 6 runs (spin-polarised): from 65 s (32 atoms, 60 k-points, cell with vacuum) to 8.0 min (96 atoms, 30 k-points, cell with vacuum) on 16 vCPUs (AMD EPYC), summing to 28 min.", "r²SCAN single point, 2 runs (96 atoms, 25 k-points, spin-polarised, cell with vacuum): 11 to 13 min each on 32 vCPUs (AMD EPYC).", "Together these used 38 vCPU-hours.", "These runs were for 5 cuts of its faces together."]}}